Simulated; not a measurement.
{"formula": "ZnSe", "space_group": "P6_3mc", "property": "point defect", "of": {"defect": "interstitial Se"}, "method": {"name": "HSE06 supercell at one k-point, with the atoms held where r²SCAN left them after a search in PBEsol, and corrected for its size", "program": "VASP 6.6.1, with our DFT code for the band gap and the permittivities, and pydefect 0.10.1 for the correction", "known_error": "This sort of defect wasn't checked systematically, but donors' levels deeper than 0.1 eV were 0.3 eV from measured ones on average, and anion vacancies' 0.5 eV."}, "notes": ["Charges from +2 to −2 were calculated, in a supercell of 48 atoms whose images lie 10.4 Å apart. There, at one mean-value k-point, away from Γ, VASP relaxed 19 defect structures with PBEsol, and then, with r²SCAN, the best at each charge that the defect held. A relaxation stops, often at its first step in the second functional, once it is predicted to gain under 4 meV more in the first or 8 meV in the second, and that gain is counted. One that runs out of steps may have up to 50 meV left. The size correction (after Kumagai and Oba) uses a static permittivity of 9.1 to 9.6 by axis.", "VASP then ran HSE06 on six of the defect's structures and on the perfect cell, with the atoms held. Those are the states that were stable in r²SCAN or might become so, and the hybrid hasn't tested any other charge. The valence-band top is the perfect cell's highest level, moved by r²SCAN's step from its k-point to the true top, and the gap of 2.5 eV is HSE06's by our DFT code.", "Each charge's spin was chosen in PBEsol, at a k-point that splits degenerate levels, so a higher one may be the true one. Only the nearest neighbours are listed, so longer bonds may be left out.", "The remaining notes are on the crystal's structure and ground state.", "The gap in r²SCAN is typically 20 to 30% too narrow, by our tests."], "caution": "Some of these results are doubtful; see the notes after them.", "values": {"host_band_gap_eV": 2.46, "stable_charges": [2, 1, 0], "transition_levels": [{"charges": "+2/+1", "above_valence_band_eV": 0.02, "below_conduction_band_eV": 2.43}, {"charges": "+1/0", "above_valence_band_eV": 0.49, "below_conduction_band_eV": 1.96}]}, "structure": {"cell": {"a": 4, "c": 6.57}, "sites": [["Zn", "2b", "1/3", "2/3", 0], ["Se", "2b", "1/3", "2/3", 0.374]], "relaxed_in": "r²SCAN", "starting_structure": "a measured one from the Crystallography Open Database"}, "ground_state": {"method": "r²SCAN", "program": "our DFT code", "energy_above_hull_meV_per_atom": 0, "magnetic_order": "none"}, "notes_on_the_results": {"notes": ["As the Fermi level rises through the gap, the defect's charge goes from +2 to +1, then 0. (+2/+1) lies 0.02 eV above the valence-band top and 2.43 eV below the conduction-band bottom. (+1/0) lies 0.49 eV above the valence-band top and 1.96 eV below the conduction-band bottom. No negative state was found to be stable in the gap (though the crossing (0/−2) lies only 0.12 eV inside the conduction band).", "Counting from the valence-band top, the study from r²SCAN's energies, in the same gap, has (+1/0) at 0.50 eV.", "At a charge of 0, it has 1 Se at 2.35 Å and 2 Zn at 2.37 to 2.50 Å, and one Se atom has moved 1.2 Å away from it. At a charge of +1, with one unpaired electron and 69% of the atoms' spin on two Se, it has 1 Se at 2.30 Å and 2 Zn at 2.42 to 2.65 Å, and one Se atom has moved 1.2 Å away from it. At a charge of +2, it has 2 Se at 2.35 to 2.53 Å and 2 Zn at 2.50 to 2.81 Å, and one Se atom has moved 0.9 Å away from it.", "That near the valence-band top, and at so high a charge, (+2/+1) may not lie in the gap at all, given the error of the correction for the cell's size.", "HSE06 often makes so wide a gap too narrow, by a few tenths of an eV or, in the widest, by over 2 eV, so levels may lie further from one edge or both than is given, and one just inside the true gap may be missed.", "Another form of this crystal is 4 meV per atom lower, so this one may be unstable to a distortion that this supercell can't hold."]}, "run_times": {"this_property": ["Our DFT code, r²SCAN single point (4 atoms, 144 k-points): 6 s on 4 vCPUs (AMD EPYC).", "Our DFT code, HSE06 single point (4 atoms, 144 k-points): 9 s on 16 vCPUs (AMD EPYC).", "Our DFT code, r²SCAN single point with band energies (4 atoms, 245 k-points, bands at 4 k-points): 7 s on 4 vCPUs (AMD EPYC).", "Our DFT code, r²SCAN DFPT Γ-point phonons, permittivity and Born charges with their ground state (4 atoms, 196 k-points, further k-points of its own for the field's response): 37 s on 4 vCPUs (AMD EPYC).", "pydefect, finite-size charge corrections, 28 runs: 2 to 4 s each on 4 vCPUs, summing to 68 s.", "Its runs, timed or not, include those on the perfect crystal, and the semilocal search for the defect's structures."]}}